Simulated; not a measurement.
{"formula": "Pb2ZrTiO6", "space_group": "R3m", "property": "a dopant's or impurity's charge states, levels and formation energy", "of": {"defect": "Mo on Ti's site"}, "series": ["Guests on Ti's site in Pb2ZrTiO6 (R3m)", "Mo on Ti's site in different crystals"], "results": {"r²SCAN": {"method": {"name": "r²SCAN supercell at one k-point, searched from several starting structures in PBEsol, corrected for its size, and set against HSE06's band edges, with the energies of the states that are stable or nearly so from a larger supercell of 130 atoms", "program": "VASP 6.6.1 for the supercells and the alignment of the band edges, and our DFT code for the host's permittivities, gap in HSE06 and competing phases, with our own scripts for the search, the relaxations and the size correction", "known_error": "As it's run here, against 33 measured levels of 4d and 5d metals on a site (21 in Si or Ge), this method was 0.18 eV off on average, or 14% of the gap (35% at worst), and mostly too high, where guessing mid-gap is 26% off. Any that it didn't find in the gap (5) count as at its edge. That passed our mark. The tests of the method as it's run here weren't blind: the calculation, and our rules for which values count, were refined after results on those cases had been seen, though nothing was fitted to them. Formation energies were checked only for 8 interstitial 3d metals in Si, and were 0.43 eV (16%) from measured ones on average, and mostly too low.", "formation_energies": "They are VASP's, all raised by 0.09 eV, which is our DFT code's difference from it on single points at a charge of +2, each with its own elements. That is because VASP's PAW files here are lighter."}, "values": {"host_band_gap_in_HSE06_eV": 3.88, "stable_charges": [2, 1, 0, -1], "further_charges_may_be_stable": true, "transition_levels": [{"charges": "+2/+1", "above_valence_band_eV": 2.35, "below_conduction_band_eV": 1.52}, {"charges": "+1/0", "above_valence_band_eV": 2.62, "below_conduction_band_eV": 1.25}, {"charges": "0/-1", "above_valence_band_eV": 2.81, "below_conduction_band_eV": 1.07}], "formation_energy_with_fermi_level_at_valence_band_top_eV": {"+2": -3.97, "+1": -1.62, "0": 1.01, "-1": 3.81, "-4": 16.36}, "formation_energy_with_fermi_level_in_mid_gap_eV": -0.09, "growth_for_these_energies": {"favours_the_defect": "most", "chemical_potentials_from_elements_at_0_K_eV": {"Mo": -1.9, "Ti": -5.26}, "in_equilibrium_with": ["the phases into which the crystal would decompose, in its place", "elemental Pb", "solid PbO from the Materials Project", "solid Pb₂MoO₅ from the Materials Project", "solid PbTiO₃ from the Materials Project"]}, "unpaired_electrons": {"+2": 0, "+1": 1, "0": 2, "-1": 3}}, "bader_charges": {"method": "Bader's partition of r²SCAN's density in our DFT code, on VASP's structures and spins, in units of e. They are usually much smaller than formal charges.", "by_the_cell's_charge": {"+2": {"guest": 2.91, "atom_that_it_replaces": 2.35, "nearest_neighbours": [{"element": "O", "count": 6, "mean_charge": -1.2, "in_the_perfect_crystal": -1.3}]}, "+1": {"guest": 2.64, "atom_that_it_replaces": 2.35, "nearest_neighbours": [{"element": "O", "count": 6, "mean_charge": -1.25, "in_the_perfect_crystal": -1.3}]}, "0": {"guest": 2.36, "atom_that_it_replaces": 2.35, "nearest_neighbours": [{"element": "O", "count": 6, "mean_charge": -1.29, "in_the_perfect_crystal": -1.3}]}, "−1": {"guest": 2.02, "atom_that_it_replaces": 2.35, "nearest_neighbours": [{"element": "O", "count": 6, "mean_charge": -1.31, "in_the_perfect_crystal": -1.3}]}}}, "second_code": {"method": "Our DFT code repeated the stable states in r²SCAN as single points on VASP's structures and spins, with its own PAW files and its own energies of the elements. It then searched each for a lower electronic state, with the spin free and the atoms held. The structures, the band edges, any change in a larger supercell and any hydrogen-like estimate are taken from the first calculation, so those aren't checked.", "levels_above_valence_band": {"(+2/+1)": {"VASP_eV": 2.35, "dft_eV": 2.35, "difference_as_percent_of_the_gap": -0.3}, "(+1/0)": {"VASP_eV": 2.62, "dft_eV": 2.61, "difference_as_percent_of_the_gap": -0.4}, "(0/−1)": {"VASP_eV": 2.81, "dft_eV": 2.8, "difference_as_percent_of_the_gap": -0.2}}, "formation_energy_from_the_elements_in_mid_gap": {"VASP_eV": 3.18, "dft_eV": 3.27, "difference_as_percent": 2.8}, "search_by_charge": {"+2": "It found no state more than 0.05 eV lower.", "+1": "It found no state more than 0.05 eV lower.", "0": "It found no state more than 0.05 eV lower.", "−1": "It found no state more than 0.05 eV lower."}}, "g0w0": {"method": "Our DFT code ran G₀W₀ from r²SCAN, without spin–orbit coupling, on the host's own cell, with a k-mesh of 4×4×4, and on the defect's closed shells, with the supercell's 60 sites and one k-point. A closed shell's quasiparticle gives the level with the atoms held, and our own code corrects that for the cell's size, taking its charge as a point. VASP's energy of the relaxation that follows is added where an electron leaves, and subtracted where one arrives. A level that takes several electrons at once is the mean of its steps. These levels weren't converged in the cell's size or checked against measurements, and a d or f level can depend strongly on the functional from which G₀W₀ starts.", "host's_gap_eV": 4.11, "levels": {"(+2/+1)": {"r²SCAN's_level_as_percent_of_HSE06's_gap": 61, "G₀W₀'s_level_above_its_valence_band_eV": 2.5, "as_percent_of_its_gap": 61, "steps": [{"from_charge": 2, "to_charge": 1, "G₀W₀'s_level_with_the_atoms_held_eV": 3.24, "r²SCAN's_relaxation_energy_eV": 0.75, "change_in_a_larger_supercell_eV": 0.01}]}}}}, "HSE06": {"method": {"name": "HSE06 supercell at one k-point, with the atoms relaxed from where r²SCAN left them after a search in PBEsol, and also from where the other hybrid did, and corrected for its size, with r²SCAN's changes of energy in a larger supercell of 130 atoms", "program": "Our DFT code, after the semilocal runs in VASP 6.6.1, with our own scripts for the search, the relaxations and the size correction", "known_error": "As it's run here, against 33 measured levels of 4d and 5d metals on a site (21 in Si or Ge), this method was 0.12 eV off on average, or 10% of the gap (32% at worst), and mostly too high, where guessing mid-gap is 26% off. Any that it didn't find in the gap (6) count as at its edge. That passed our mark. The tests of the method as it's run here weren't blind: the calculation, and our rules for which values count, were refined after results on those cases had been seen, though nothing was fitted to them."}, "values": {"host_band_gap_eV": 3.92, "stable_charges": [2, 1, 0, -1, -2], "further_charges_may_be_stable": true, "transition_levels": [{"charges": "+2/+1", "above_valence_band_eV": 2.15, "below_conduction_band_eV": 1.77}, {"charges": "+1/0", "above_valence_band_eV": 2.53, "below_conduction_band_eV": 1.39}, {"charges": "0/-1", "above_valence_band_eV": 2.69, "below_conduction_band_eV": 1.23}, {"charges": "-1/-2", "above_valence_band_eV": 2.96, "below_conduction_band_eV": 0.96}], "capture_of_a_carrier": {"charge_before": 1, "captures": "hole", "zero_phonon_line_eV": 2.15, "relaxation_energy_eV": 0.95, "mean_phonon_energy_meV": 78, "huang_rhys_factor": null, "classical_barrier_to_nonradiative_capture_eV": 0.38, "emission_peak_if_radiative_eV": 1.2, "emission_width_at_300_K_eV": 0.67}}}, "DD-RSH-CAM": {"method": {"name": "DD-RSH-CAM supercell at one k-point, with the atoms relaxed from where r²SCAN left them after a search in PBEsol, and corrected for its size, with r²SCAN's changes of energy in a larger supercell of 130 atoms", "program": "Our DFT code, after the semilocal runs in VASP 6.6.1, with our own scripts for the search, the relaxations and the size correction", "known_error": "As it's run here, against 31 measured levels of 4d and 5d metals on a site (21 in Si or Ge), this method was 0.17 eV off on average, or 13% of the gap (32% at worst), and mostly too high, where guessing mid-gap is 25% off. Any that it didn't find in the gap (6) count as at its edge. That passed our mark. It gave no value for 2 more. The tests of the method as it's run here weren't blind: the calculation, and our rules for which values count, were refined after results on those cases had been seen, though nothing was fitted to them."}, "values": {"host_band_gap_eV": 4.42, "stable_charges": [2, 1, 0, -1, -2], "further_charges_may_be_stable": true, "transition_levels": [{"charges": "+2/+1", "above_valence_band_eV": 2.24, "below_conduction_band_eV": 2.18}, {"charges": "+1/0", "above_valence_band_eV": 2.59, "below_conduction_band_eV": 1.83}, {"charges": "0/-1", "above_valence_band_eV": 2.73, "below_conduction_band_eV": 1.69}, {"charges": "-1/-2", "above_valence_band_eV": 2.95, "below_conduction_band_eV": 1.47}], "capture_of_a_carrier": {"charge_before": 1, "captures": "hole", "zero_phonon_line_eV": 2.24, "relaxation_energy_eV": 1.11, "mean_phonon_energy_meV": 80, "huang_rhys_factor": null, "classical_barrier_to_nonradiative_capture_eV": 0.29, "emission_peak_if_radiative_eV": 1.13, "emission_width_at_300_K_eV": 0.73}}}}, "formation_energy_from_the_elements_in_mid_gap": {"about": "The guest comes from its element at 0 K, and any atom that it replaces returns to its own, so no compound limits their chemical potentials. The Fermi level is in the middle of HSE06's gap, and each method has its own lowest charge there. The elements have r²SCAN's structures and magnetic orders in each method, but for weak moments and moves worth under 0.05 eV, and any change that r²SCAN found in a larger supercell is added in each. Unless it's noted otherwise, the r²SCAN and rev-vdW-DF2 values are VASP's, shifted by our DFT code's difference from it on single points in r²SCAN. The HSE06 value comes from the same code and supercells as its levels, with no dispersion forces. The rev-vdW-DF2 value comes from single points in VASP on r²SCAN's structures and spins, at each charge within 0.5 eV of the lowest in r²SCAN. HSE06's and rev-vdW-DF2's formation energies haven't been checked against measurements. HSE06's value rests on elemental Mo and Ti, and a hybrid is poorly suited to a metal with partly filled d bands.", "r²SCAN": {"program": "VASP, shifted towards our DFT code", "charge": 2, "energy_eV": 3.27}, "HSE06": {"program": "our DFT code", "charge": 2, "energy_eV": 3.58, "by_charge_with_fermi_level_at_valence_band_top_eV": {"+2": -0.34, "+1": 1.81, "0": 4.34, "−1": 7.02, "−2": 9.98}}, "rev-vdW-DF2": {"program": "VASP, shifted towards our DFT code", "charge": 2, "energy_eV": 3.18}, "agreement": {"on_the_sign": "they agree", "spread_eV": 0.4, "spread_as_percent_of_the_mean_size": 12}}, "explaining_quantities": {"about": "These are for the first supercell, and the charges that came out stable, except those whose energy is only an estimate. Each functional relaxes from the last one's structure, and stops once it's predicted to gain under 8 meV more (16 in r²SCAN, after its first step), so distances may be a few hundredths of an Å off its own minimum, or still the last one's. One k-point can split bonds that should be equal, by as much as 6% for a soft centre in a narrow gap, and so a splitting of that size doesn't show a real distortion. A guest's move off its site may be false too. Orbitals are Kohn–Sham ones at the supercell's one k-point, which misses the band edges, and count from that functional's own valence-band top with no correction for the cell's charge, so they aren't transition levels. The nearest atoms needn't all be bonded.", "host_band_edges_on_r²SCAN's_structure_with_the_mean_potentials_aligned": {"r²SCAN": {"valence_band_top_eV": 0.0, "conduction_band_bottom_eV": 2.99}, "HSE06": {"valence_band_top_eV": -0.43, "conduction_band_bottom_eV": 3.45}}, "host_static_permittivity_in_r²SCAN_principal_values": [30.0, 177.4, 177.4], "r²SCAN": {"moments_and_shares": "within VASP's atomic spheres", "nearest_atoms_of_the_replaced_atom_Å": {"O": [1.9, 1.9, 1.9, 2.07, 2.07, 2.07]}, "by_charge": {"+2": {"nearest_atoms_Å": {"O": [1.84, 1.84, 1.84, 2.0, 2.01, 2.02]}, "guest_off_its_site_Å": 0.02, "largest_move_of_a_host_atom_Å": 0.24, "the_cell's_moment_μB": 0, "highest_filled_orbital": {"eV": -0.29, "percent_on_the_guest": 0}, "lowest_empty_orbital": {"eV": 2.31, "percent_on_the_guest": 65}}, "+1": {"nearest_atoms_Å": {"O": [1.8, 1.97, 1.98, 2.02, 2.02, 2.06]}, "guest_off_its_site_Å": 0.05, "largest_move_of_a_host_atom_Å": 0.32, "the_cell's_moment_μB": 1, "moment_on_the_guest_μB": 0.8, "highest_filled_orbital": {"eV": 1.59, "percent_on_the_guest": 68}, "lowest_empty_orbital": {"eV": 2.49, "percent_on_the_guest": 66}}, "0": {"nearest_atoms_Å": {"O": [1.96, 1.97, 2.04, 2.04, 2.07, 2.07]}, "guest_off_its_site_Å": 0.06, "largest_move_of_a_host_atom_Å": 0.23, "the_cell's_moment_μB": 2, "moment_on_the_guest_μB": 1.57, "highest_filled_orbital": {"eV": 1.97, "percent_on_the_guest": 70}, "lowest_empty_orbital": {"eV": 2.69, "percent_on_the_guest": 68}}, "-1": {"nearest_atoms_Å": {"O": [2.07, 2.07, 2.08, 2.08, 2.09, 2.09]}, "guest_off_its_site_Å": 0.1, "largest_move_of_a_host_atom_Å": 0.25, "the_cell's_moment_μB": 3, "moment_on_the_guest_μB": 2.31, "highest_filled_orbital": {"eV": 2.26, "percent_on_the_guest": 73}, "lowest_empty_orbital": {"eV": 3.12, "percent_on_the_guest": 1}}}}, "HSE06": {"moments_and_shares": "Hirshfeld's and Voronoi's, in our DFT code", "nearest_atoms_of_the_replaced_atom_Å": {"O": [1.88, 1.88, 1.89, 2.09, 2.09, 2.09]}, "by_charge": {"+2": {"nearest_atoms_Å": {"O": [1.81, 1.81, 1.82, 2.02, 2.02, 2.03]}, "guest_off_its_site_Å": 0.03, "largest_move_of_a_host_atom_Å": 0.25, "the_cell's_moment_μB": 0, "highest_filled_orbital": {"eV": -0.29, "percent_on_the_guest": 0}, "lowest_empty_orbital": {"eV": 3.19, "percent_on_the_guest": 50}}, "+1": {"nearest_atoms_Å": {"O": [1.78, 1.95, 1.97, 2.02, 2.03, 2.07]}, "guest_off_its_site_Å": 0.06, "largest_move_of_a_host_atom_Å": 0.34, "the_cell's_moment_μB": 1, "moment_on_the_guest_μB": 0.77, "highest_filled_orbital": {"eV": 1.25, "percent_on_the_guest": 52}, "lowest_empty_orbital": {"eV": 3.48, "percent_on_the_guest": 51}}, "0": {"nearest_atoms_Å": {"O": [1.95, 1.96, 2.04, 2.04, 2.07, 2.08]}, "guest_off_its_site_Å": 0.09, "largest_move_of_a_host_atom_Å": 0.21, "the_cell's_moment_μB": 2, "moment_on_the_guest_μB": 1.54, "highest_filled_orbital": {"eV": 1.59, "percent_on_the_guest": 57}, "lowest_empty_orbital": {"eV": 3.63, "percent_on_the_guest": 53}}, "-1": {"nearest_atoms_Å": {"O": [2.08, 2.08, 2.08, 2.08, 2.09, 2.09]}, "guest_off_its_site_Å": 0.13, "largest_move_of_a_host_atom_Å": 0.18, "the_cell's_moment_μB": 3, "moment_on_the_guest_μB": 2.31, "highest_filled_orbital": {"eV": 1.96, "percent_on_the_guest": 61}, "lowest_empty_orbital": {"eV": 4.1, "percent_on_the_guest": 1}}, "-2": {"nearest_atoms_Å": {"O": [2.06, 2.07, 2.07, 2.07, 2.08, 2.08]}, "guest_off_its_site_Å": 0.12, "largest_move_of_a_host_atom_Å": 0.23, "the_cell's_moment_μB": 2, "moment_on_the_guest_μB": 2.3, "highest_filled_orbital": {"eV": 2.24, "percent_on_the_guest": 0}, "lowest_empty_orbital": {"eV": 3.99, "percent_on_the_guest": 1}}, "-4": {"is_settled": false, "nearest_atoms_Å": {"O": [2.08, 2.08, 2.09, 2.14, 2.2, 2.27]}, "guest_off_its_site_Å": 0.2, "largest_move_of_a_host_atom_Å": 0.77, "the_cell's_moment_μB": 2, "moment_on_the_guest_μB": 1.03, "highest_filled_orbital": {"eV": 2.63, "percent_on_the_guest": 47}, "lowest_empty_orbital": {"eV": 3.88, "percent_on_the_guest": 0}}}}, "DD-RSH-CAM": {"moments_and_shares": "Hirshfeld's and Voronoi's, in our DFT code", "nearest_atoms_of_the_replaced_atom_Å": {"O": [1.88, 1.88, 1.88, 2.09, 2.09, 2.1]}, "by_charge": {"+2": {"nearest_atoms_Å": {"O": [1.8, 1.8, 1.81, 2.03, 2.04, 2.05]}, "guest_off_its_site_Å": 0.03, "largest_move_of_a_host_atom_Å": 0.26, "the_cell's_moment_μB": 0, "highest_filled_orbital": {"eV": -0.26, "percent_on_the_guest": 0}, "lowest_empty_orbital": {"eV": 3.64, "percent_on_the_guest": 52}}, "+1": {"nearest_atoms_Å": {"O": [1.76, 1.96, 1.97, 2.03, 2.04, 2.08]}, "guest_off_its_site_Å": 0.06, "largest_move_of_a_host_atom_Å": 0.36, "the_cell's_moment_μB": 1, "moment_on_the_guest_μB": 0.8, "highest_filled_orbital": {"eV": 0.85, "percent_on_the_guest": 50}, "lowest_empty_orbital": {"eV": 3.95, "percent_on_the_guest": 52}}, "0": {"nearest_atoms_Å": {"O": [1.95, 1.95, 2.05, 2.05, 2.08, 2.08]}, "guest_off_its_site_Å": 0.1, "largest_move_of_a_host_atom_Å": 0.2, "the_cell's_moment_μB": 2, "moment_on_the_guest_μB": 1.58, "highest_filled_orbital": {"eV": 1.23, "percent_on_the_guest": 56}, "lowest_empty_orbital": {"eV": 4.09, "percent_on_the_guest": 55}}, "-1": {"nearest_atoms_Å": {"O": [2.08, 2.09, 2.09, 2.09, 2.09, 2.09]}, "guest_off_its_site_Å": 0.12, "largest_move_of_a_host_atom_Å": 0.16, "the_cell's_moment_μB": 3, "moment_on_the_guest_μB": 2.38, "highest_filled_orbital": {"eV": 1.55, "percent_on_the_guest": 61}, "lowest_empty_orbital": {"eV": 4.76, "percent_on_the_guest": 2}}, "-2": {"nearest_atoms_Å": {"O": [2.07, 2.08, 2.08, 2.08, 2.08, 2.09]}, "guest_off_its_site_Å": 0.11, "largest_move_of_a_host_atom_Å": 0.22, "the_cell's_moment_μB": 2, "moment_on_the_guest_μB": 2.37, "highest_filled_orbital": {"eV": 1.42, "percent_on_the_guest": 0}, "lowest_empty_orbital": {"eV": 4.62, "percent_on_the_guest": 1}}, "-4": {"is_settled": false, "nearest_atoms_Å": {"O": [2.08, 2.08, 2.1, 2.15, 2.21, 2.28]}, "guest_off_its_site_Å": 0.2, "largest_move_of_a_host_atom_Å": 0.79, "the_cell's_moment_μB": 2, "moment_on_the_guest_μB": 1.18, "highest_filled_orbital": {"eV": 2.74, "percent_on_the_guest": 47}, "lowest_empty_orbital": {"eV": 4.52, "percent_on_the_guest": 0}}}}}, "structure": {"host": {"relaxed_in": "r²SCAN", "relaxed_by": "our DFT code", "cell": {"a": 5.734, "c": 14.243}, "sites": [["Pb", "3a", 0, 0, 0], ["Pb", "3a", 0, 0, 0.4975], ["Zr", "3a", 0, 0, 0.7297], ["Ti", "3a", 0, 0, 0.2297], ["O", "9b", 0.1667, 0.8333, 0.2936], ["O", "9b", 0.1768, 0.8232, 0.7988]], "starting_structure": "a calculated one from the Materials Project"}, "defect_in_r²SCAN": {"supercell_vectors_Å": [[5.734, -6.621, -4.748], [-2.867, 8.276, -4.748], [5.734, 6.621, 4.748]], "the_16_nearest_atoms_from_the_guest_by_charge_Å": {"+2": [["O", -1.36, -0.79, 0.95], ["O", 1.37, -0.78, 0.94], ["O", -0.01, 1.59, 0.94], ["O", 0.0, -1.51, -1.32], ["O", -1.33, 0.76, -1.31], ["O", 1.32, 0.77, -1.32], ["Pb", 0.02, 0.06, -3.37], ["Pb", 3.06, -1.73, -0.98], ["Pb", -3.05, -1.77, -0.98], ["Pb", 0.01, 3.55, -1.0], ["Pb", -0.01, -3.39, 1.48], ["Pb", -2.95, 1.69, 1.48], ["Pb", 2.96, 1.72, 1.48], ["Pb", 0.0, -0.02, 3.86], ["Zr", 0.01, -3.27, -2.34], ["Zr", -2.86, 1.63, -2.34]], "+1": [["O", -1.26, -0.78, 1.03], ["O", 0.14, 1.7, 0.99], ["O", 1.57, -0.73, 0.97], ["O", -1.31, 0.82, -1.29], ["O", 0.12, -1.53, -1.31], ["O", 1.36, 0.8, -1.33], ["Pb", 0.05, 0.06, -3.35], ["Pb", 2.93, -1.65, -0.91], ["Pb", 0.1, 3.45, -0.94], ["Pb", 2.85, 1.67, 1.48], ["Pb", -0.02, -3.37, 1.49], ["Pb", -3.08, -1.8, -1.01], ["Pb", -2.96, 1.67, 1.49], ["Pb", -0.08, -0.08, 3.83], ["Zr", -0.01, -3.27, -2.34], ["Zr", -2.83, 1.66, -2.33]], "0": [["O", 1.44, -0.84, 1.03], ["O", -0.16, 1.64, 1.08], ["O", 0.0, -1.57, -1.3], ["O", -1.46, 0.69, -1.25], ["O", -1.45, -1.0, 1.09], ["O", 1.32, 0.9, -1.32], ["Pb", 0.1, 0.13, -3.34], ["Pb", -2.84, -1.7, -0.87], ["Pb", 3.04, -1.58, -0.94], ["Pb", 0.09, 3.43, -0.93], ["Pb", 0.08, -3.28, 1.5], ["Pb", -2.85, 1.68, 1.52], ["Pb", 2.91, 1.71, 1.51], ["Pb", 0.16, 0.01, 3.83], ["Zr", 0.01, -3.3, -2.32], ["Zr", -2.86, 1.65, -2.32]], "-1": [["O", -1.5, 0.69, -1.24], ["O", -1.4, -1.01, 1.14], ["O", 0.15, -1.62, -1.29], ["O", -0.15, 1.72, 1.16], ["O", 1.32, 0.94, -1.31], ["O", 1.61, -0.76, 1.09], ["Pb", 0.08, 0.09, -3.3], ["Pb", 2.9, -1.57, -0.85], ["Pb", -2.88, -1.69, -0.86], ["Pb", 0.04, 3.37, -0.86], ["Pb", 0.07, -3.25, 1.53], ["Pb", -2.81, 1.64, 1.54], ["Pb", 2.83, 1.66, 1.54], ["Pb", 0.1, 0.03, 3.86], ["Zr", -2.86, 1.68, -2.29], ["Zr", 0.02, -3.32, -2.31]]}}}, "notes": {"on all the methods": ["Charges from +2 to −4 were calculated, in a supercell of 60 atoms whose images lie 10.0 Å apart. There, at one mean-value k-point, away from Γ, VASP relaxed 58 defect structures with PBEsol, and then, with r²SCAN, the best at each charge that the defect held. A relaxation stops, often at its first step in the second functional, once it is predicted to gain under 4 meV more in the first or 8 meV in the second (16 after its first step), and that gain is counted. One that runs out of steps may have up to 50 meV left. The size correction (after Kumagai and Oba) uses a static permittivity of 30 to 177 by axis. Of the structures in PBEsol, 16 began from random distortions, at charges of +2, +1, 0 and −1. Where PBEsol left other forms near the best there, the lowest few were relaxed in r²SCAN too. Last, one in PBEsol began from the best structure of a nearby charge. That stage found no clearly lower state that is counted. Since the first supercell's size can decide between close structures, two more of them, at charges of +1 and 0, were relaxed in r²SCAN in a larger one too. No clearly lower state came of that.", "Only the nearest neighbours are listed, so longer bonds may be left out.", "Every value leaves out spin–orbit coupling, which in r²SCAN narrows the host's gap by 0.03 eV (1%).", "The host was relaxed with its symmetry kept. On a coarser k-mesh that both codes took, VASP's gap with the supercell's PAW files differs from our DFT code's in HSE06 by −0.056 eV (−1.4%), and in DD-RSH-CAM by +0.013 eV (+0.3%). The conduction-band bottom is set by our DFT code's gap, so depths below it from VASP's cells would change by as much against VASP's own.", "DD-RSH-CAM's share of exact exchange comes from the electronic permittivity in r²SCAN, and wasn't made self-consistent. Fitted to the screening in the random-phase approximation on r²SCAN's bands, its inverse range is 1.40 Å⁻¹.", "The search can still miss a lower structure. In 91 settled defects of a random sample, twelve further random starting structures at each charge that they held lowered the least energy at some Fermi level by over 0.1 eV in 11, in r²SCAN's first supercell. The median of those falls was 0.4 eV (17% of the gap), and the largest 1.9 eV. Counting unstable charges too, 27 of 424 states fell by over 0.1 eV. This record's values include no such further random structures.", "To scale any error here, 0.1 eV is 2.6% of this crystal's gap in HSE06. The tests and other runs of ours that the methods' notes cite mostly used earlier builds of the programs."], "on r²SCAN": ["Aligned by the mean electrostatic potential, HSE06's valence-band top lies 0.43 eV below r²SCAN's, and its conduction-band bottom 0.46 eV above r²SCAN's, whose gap is 2.99 eV with the supercell's settings. Unless it is said below, a deep level stays put while those edges move, so its depth changes by that edge's shift.", "With r²SCAN, VASP also relaxed the states that are stable or nearly so in a larger supercell, of 130 atoms whose images lie 12.8 Å apart, and corrected them likewise. That changed their energies by +0.01 eV at +2, +0.02 eV at +1, 0.00 eV at 0 and −0.07 eV at −1. The results include those changes, while the structures and the relaxation that follows a capture are the first cell's. Any other charge takes the change of the nearest one that was repeated. Counting from the valence-band top, the first cell alone gave (+2/+1) at 2.34 eV; (+1/0) at 2.65 eV; (0/−1) at 2.88 eV.", "At a charge of +2, it has 6 O at 1.84 to 2.02 Å, where Ti had 6 O at 1.89 to 2.09 Å. At a charge of +1, with one unpaired electron and 80% of the atoms' spin on one Mo, it has 6 O at 1.80 to 2.06 Å, where Ti had 6 O at 1.89 to 2.09 Å. At a charge of 0, with two unpaired electrons and 86% of the atoms' spin on one Mo, it has 6 O at 1.96 to 2.07 Å, where Ti had 6 O at 1.89 to 2.09 Å. At a charge of −1, with three unpaired electrons and 85% of the atoms' spin on one Mo, it has 6 O at 2.08 Å, where Ti had 6 O at 1.89 to 2.09 Å.", "These energies put the crystal 31 meV per atom above its competing phases of other formulas, so it is taken as level with them, which narrows the chemical potentials' range or fixes them.", "Of that relaxation, 0.33 eV is the correction for the cell's size, mostly for the ions' polarisation beyond it. The motion and its forces are only those within the cell. By the forces that set off that motion, the phonons' mean energy is 77 meV. That makes the band 0.62 eV wide at half its height in the cold, and 0.65 eV at 300 K. The two states' parabolas cross 0.59 eV up, which is the classical barrier to capture without light. Any error in HSE06's gap passes into these energies. Stiff modes rule the phonons' mean energy, and far softer ones the atoms' motion, so that Huang–Rhys factor can't be trusted. This isn't the light of a transition within Mo's own d or f shells, which wasn't calculated. In our tests of an earlier version of this method in GaN, emission peaks were 0.15 to 0.9 eV too low, or 4 to 26% of its gap.", "Where Mo has a partly filled d or f shell, its levels are less sure, since r²SCAN misplaces such a shell. At a charge of −2 a state with four unpaired electrons lay lowest in PBEsol, but had some of its charge in a band. So the one that was kept, with no unpaired electrons, may be an excited state, and that charge more stable than it seems.", "No formation energy is given at a charge of −2, where the spin that lay lowest in PBEsol had some of its charge in a band, so that the one that was kept may be an excited state.", "O₂ is taken as no richer than at 1000 K and 1 bar, and all else is at 0 K. With the Fermi level less than 1.99 eV above the valence-band top, or less than 0.07 eV below the conduction-band bottom, its energy is below zero, so it would form until it had pushed the Fermi level back.", "At a charge of −4, where it isn't stable, the last carriers may be the band's own, which only so small a cell holds near the defect. The charge 0 is stable by only 0.09 eV, which is within this method's error, so it may not be stable at all. In such a compound of Pb and Ti, HSE06's gap may be too wide as well as too narrow, and the levels' depths err with it. The edges' error also passes into the formation energies of charged states, and of those with a shallow or localised carrier.", "The chemical potentials rest on energies at 0 K in r²SCAN, by our DFT code, of the elements, the host and any competing phases, each relaxed within its symmetry and searched for lower magnetic states in small cells. Those phases were picked from lists of known and predicted crystals by earlier calculations and learned potentials' estimates, so one may have been missed. Unmeasured cells that seem to be only the host with a little of the guest weren't counted."], "on HSE06": ["Our DFT code then relaxed the perfect cell and nine of the defect's structures in HSE06, on the same lattice. The perfect cell's atoms moved by up to 0.04 Å, which gained 0.07 eV, and the defect's structures were given the same moves beforehand. The valence-band top and the gap of 3.92 eV are HSE06's by our DFT code for the crystal's own cell, whose atoms were relaxed likewise, but on a k-mesh and with its symmetry kept. That widened the gap by 0.04 eV.", "A charge of −4 isn't counted, since its last carriers may belong to the host, and stay near the defect only in so small a cell. But it may be a real state of the defect.", "At each structure's end our DFT code searched for a lower electronic state, with the net spin free. The atoms were held in that search, so it can miss a state that is lower only once they have moved. For the states that count it found none more than 0.03 eV lower.", "At a charge of −2 the defect was also relaxed from the structure and spin that it has in DD-RSH-CAM, which gave the state that counts, whose gain on relaxing is from there. At a charge of −4 the defect was also relaxed from the structure and spin that it has in DD-RSH-CAM, which gave the state that counts, whose gain on relaxing is from there.", "With r²SCAN, VASP also relaxed the states that are stable or nearly so in a larger supercell, of 130 atoms whose images lie 12.8 Å apart, and corrected them likewise. That changed their energies by +0.01 eV at +2, +0.02 eV at +1, 0.00 eV at 0 and −0.07 eV at −1. HSE06 wasn't run in that cell, and its energies at those charges are given the same changes. Any other charge takes the change of the nearest one that was repeated.", "As the Fermi level rises through the gap, the defect's charge seems to go from +2 to +1, then 0, then −1, then −2, then −4. (+2/+1) lies 2.15 eV above the valence-band top and 1.77 eV below the conduction-band bottom. (+1/0) lies 2.53 eV above the valence-band top and 1.39 eV below the conduction-band bottom. (0/−1) lies 2.69 eV above the valence-band top and 1.23 eV below the conduction-band bottom. (−1/−2) lies 2.96 eV above the valence-band top and 0.96 eV below the conduction-band bottom. (−2/−4) isn't settled: at a charge of −3, a further hole may well be held like the one before it, but this method can't show by how much. Whatever that state's energy, the charges −2 and −4 cross 3.90 eV above the valence-band top and 0.02 eV below the conduction-band bottom. The charge of −2 may not be stable at all, since the state at a charge of −3 may lie lower.", "At a charge of +2, it has 6 O at 1.81 to 2.03 Å, where Ti had 6 O at 1.87 to 2.11 Å. At a charge of +1, with one unpaired electron and 72% of the atoms' spin on one Mo, it has 6 O at 1.78 to 2.07 Å, where Ti had 6 O at 1.87 to 2.11 Å. At a charge of 0, with two unpaired electrons and 77% of the atoms' spin on one Mo, it has 6 O at 1.95 to 2.08 Å, where Ti had 6 O at 1.87 to 2.11 Å. At a charge of −1, with three unpaired electrons and 77% of the atoms' spin on one Mo, it has 6 O at 2.08 Å, where Ti had 6 O at 1.87 to 2.11 Å. At a charge of −2, with two unpaired electrons and 60% of the atoms' spin on one Mo, it has 6 O at 2.07 Å, where Ti had 6 O at 1.87 to 2.11 Å.", "The defect's own relaxation in HSE06 gained 0.02 eV at +2, 0.03 eV at +1, 0.04 eV at 0, 0.15 eV at −1, 0.03 eV at −2 and 0.05 eV at −4.", "At a charge of +1 the defect can capture a hole from the valence-band top, which frees 2.15 eV. The atoms then move, by 5.1 amu^½ Å in mass-weighted distance, and give 0.95 eV to phonons, so the emission peaks at 1.20 eV. Of that relaxation, 0.35 eV is the correction for the cell's size, mostly for the ions' polarisation beyond it. The motion and its forces are only those within the cell. By the forces that set off that motion, the phonons' mean energy is 78 meV. That makes the band 0.64 eV wide at half its height in the cold, and 0.67 eV at 300 K. The two states' parabolas cross 0.38 eV up, which is the classical barrier to capture without light. Any error in HSE06's gap passes into these energies. Stiff modes rule the phonons' mean energy, and far softer ones the atoms' motion, so that Huang–Rhys factor can't be trusted. This isn't the light of a transition within Mo's own d or f shells, which wasn't calculated. This hybrid's light, as it's calculated here, wasn't checked against measurement.", "Where Mo has a partly filled d or f shell, its levels are less sure, since its starting structures and spins come from semilocal functionals, and a hybrid too can misplace such a shell.", "The charge 0 is stable by only 0.08 eV, which is within this method's error, so it may not be stable at all. In the study in r²SCAN, the last electron at a charge of −2 is bound hardly more deeply, if at all, than one that traps itself in the perfect crystal, which gains 0.39 eV with its self-interaction avoided. So it may belong or pass to the host, and that charge may not be stable. In such a compound of Pb and Ti, HSE06's gap may be too wide as well as too narrow, and the levels' depths err with it."], "on DD-RSH-CAM": ["Our DFT code then relaxed the perfect cell and seven of the defect's structures in DD-RSH-CAM, on the same lattice. The perfect cell's atoms moved by up to 0.06 Å, which gained 0.17 eV, and the defect's structures were given the same moves beforehand. The valence-band top and the gap of 4.42 eV are DD-RSH-CAM's by our DFT code for the crystal's own cell, whose atoms were relaxed likewise, but on a k-mesh and with its symmetry kept. That widened the gap by 0.05 eV. DD-RSH-CAM's share of exact exchange falls from 100% at short range to 16% at long range, which is the inverse of the crystal's electronic permittivity, and is half way between at 0.3 Å. Where a band edge is made of d levels whose shell isn't full, DD-RSH-CAM's gap can be far too wide: by 1 to 3 eV in the monoxides from MnO to NiO (Liu et al., 2020, J. Phys.: Condens. Matter 32, 015502). In our tests it is 0.7 eV too wide in TiO₂, whose shell is empty, and in LiCoO₂, whose cobalt has no moment, it is 6.5 eV where HSE06 gives 4.2.", "A charge of −4 isn't counted, since its last carriers may belong to the host, and stay near the defect only in so small a cell. But it may be a real state of the defect.", "At each structure's end our DFT code searched for a lower electronic state, with the net spin free. The atoms were held in that search, so it can miss a state that is lower only once they have moved. At a charge of −2 the state that counts is that search's, with two unpaired electrons, and lies 2.54 eV below the state with no net spin from which the search began, which is part of its gain on relaxing. At a charge of −4 the state that counts is that search's, with two unpaired electrons, and lies 1.33 eV below the state with no net spin from which the search began, which is part of its gain on relaxing.", "With r²SCAN, VASP also relaxed the states that are stable or nearly so in a larger supercell, of 130 atoms whose images lie 12.8 Å apart, and corrected them likewise. That changed their energies by +0.01 eV at +2, +0.02 eV at +1, 0.00 eV at 0 and −0.07 eV at −1. DD-RSH-CAM wasn't run in that cell, and its energies at those charges are given the same changes. Any other charge takes the change of the nearest one that was repeated.", "As the Fermi level rises through the gap, the defect's charge seems to go from +2 to +1, then 0, then −1, then −2, then −4. (+2/+1) lies 2.24 eV above the valence-band top and 2.18 eV below the conduction-band bottom. (+1/0) lies 2.59 eV above the valence-band top and 1.83 eV below the conduction-band bottom. (0/−1) lies 2.73 eV above the valence-band top and 1.69 eV below the conduction-band bottom. (−1/−2) lies 2.95 eV above the valence-band top and 1.47 eV below the conduction-band bottom. (−2/−4) isn't settled: at a charge of −3, a further hole may well be held like the one before it, but this method can't show by how much. Whatever that state's energy, the charges −2 and −4 cross 4.30 eV above the valence-band top and 0.12 eV below the conduction-band bottom. The charge of −2 may not be stable at all, since the state at a charge of −3 may lie lower.", "That puts (+2/+1) 1.52 eV, (+1/0) 1.25 eV and (0/−1) 1.07 eV below HSE06's conduction-band bottom.", "At a charge of +2, it has 6 O at 1.80 to 2.05 Å, where Ti had 6 O at 1.86 to 2.11 Å. At a charge of +1, with one unpaired electron and 73% of the atoms' spin on one Mo, it has 6 O at 1.76 to 2.08 Å, where Ti had 6 O at 1.86 to 2.11 Å. At a charge of 0, with two unpaired electrons and 79% of the atoms' spin on one Mo, it has 6 O at 1.95 to 2.08 Å, where Ti had 6 O at 1.86 to 2.11 Å. At a charge of −1, with three unpaired electrons and 79% of the atoms' spin on one Mo, it has 6 O at 2.09 Å, where Ti had 6 O at 1.86 to 2.11 Å. At a charge of −2, with two unpaired electrons and 61% of the atoms' spin on one Mo, it has 6 O at 2.08 Å, where Ti had 6 O at 1.86 to 2.11 Å.", "The defect's own relaxation in DD-RSH-CAM gained 0.04 eV at +2, 0.05 eV at +1, 0.15 eV at 0, 0.36 eV at −1, 3.47 eV at −2 and 1.88 eV at −4.", "At a charge of +1 the defect can capture a hole from the valence-band top, which frees 2.24 eV. The atoms then move, by 5.3 amu^½ Å in mass-weighted distance, and give 1.11 eV to phonons, so the emission peaks at 1.13 eV. Of that relaxation, 0.36 eV is the correction for the cell's size, mostly for the ions' polarisation beyond it. The motion and its forces are only those within the cell. By the forces that set off that motion, the phonons' mean energy is 80 meV. That makes the band 0.70 eV wide at half its height in the cold, and 0.73 eV at 300 K. The two states' parabolas cross 0.29 eV up, which is the classical barrier to capture without light. Any error in DD-RSH-CAM's gap passes into these energies. Stiff modes rule the phonons' mean energy, and far softer ones the atoms' motion, so that Huang–Rhys factor can't be trusted. This isn't the light of a transition within Mo's own d or f shells, which wasn't calculated. This hybrid's light, as it's calculated here, wasn't checked against measurement.", "Where Mo has a partly filled d or f shell, its levels are less sure, since its starting structures and spins come from semilocal functionals, and a hybrid too can misplace such a shell.", "The charges 0 and −1 are stable by 0.11 eV at most, which is within this method's error, so they may not all be stable. In the study in r²SCAN, the last electron at a charge of −2 is bound hardly more deeply, if at all, than one that traps itself in the perfect crystal, which gains 0.39 eV with its self-interaction avoided. So it may belong or pass to the host, and that charge may not be stable."]}, "run_times": ["HSE06 single point, with a search for lower states, in our DFT code, 2 runs (60 atoms): 232 to 456 s each on 8 vCPUs (AMD EPYC, Intel Xeon).", "HSE06 relaxation, with a search for lower states, in our DFT code, 12 runs (60 atoms): 218 to 3,731 s each on 8 vCPUs (AMD EPYC, Intel Xeon).", "HSE06 band edges of the host in our DFT code (10 atoms): 26 s on 16 vCPUs (AMD EPYC).", "HSE06 relaxation of the host's own cell in our DFT code (10 atoms): 149 s on 8 vCPUs (Intel Xeon).", "HSE06 band edges of the host in our DFT code (10 atoms): 80 s on 8 vCPUs (Intel Xeon).", "DD-RSH-CAM single point, with a search for lower states, in our DFT code, 2 runs (60 atoms): 138 to 562 s each on 8 vCPUs (AMD EPYC).", "DD-RSH-CAM relaxation, with a search for lower states, in our DFT code, 9 runs (60 atoms): 348 to 20,877 s each on 8 vCPUs (AMD EPYC, Intel Xeon).", "DD-RSH-CAM band edges of the host in our DFT code (10 atoms): 46 s on 16 vCPUs (AMD EPYC).", "DD-RSH-CAM relaxation of the host's own cell in our DFT code (10 atoms): 126 s on 8 vCPUs (AMD EPYC).", "DD-RSH-CAM band edges of the host in our DFT code (10 atoms): 94 s on 8 vCPUs (AMD EPYC).", "HSE06 single point of a reference in our DFT code, 2 runs (1 to 2 atoms): 21 to 37 s each on 8 vCPUs (AMD EPYC).", "r²SCAN single point, with a search for lower states, in our DFT code, 5 runs (60 atoms): 42 to 125 s each on 8 vCPUs (AMD EPYC, Intel Xeon).", "r²SCAN single point of a reference in our DFT code, 2 runs (1 to 2 atoms): 4 to 6 s each on 8 vCPUs (AMD EPYC).", "G₀W₀ of the host in our DFT code (10 atoms): 34 s on 16 vCPUs (Intel Xeon).", "G₀W₀ of a doped supercell in our DFT code (60 atoms): 108 s on 16 vCPUs (Intel Xeon)."]}